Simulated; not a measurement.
{"formula": "Li3USn2Te6", "space_group": "C2/m", "property": "magnetic ground state among collinear orders", "method": {"name": "r²SCAN+rVV10", "program": "dft", "known_error": "On compounds of Ce, Yb and the actinides in our tests, it told rightly whether a magnet has a net moment or is an antiferromagnet in 29 of 41, and gave moments to 30 of 43 that have no magnetic order. Its competing phases and elements may have used any of our builds. Put on one zero, their energies agreed within 0.13 meV per atom in nine of ten, but about one magnetic run in fifty ended in another state."}, "notes": ["The moments are spins alone, and a site's is that within a sphere whose radius is about 0.4 of its atom's shortest bond.", "A label such as Te1 counts that element's sites, in the structure's order.", "The values with spin–orbit coupling rest on a further run, with no atom moved and the spins started along c. All the others leave it out. A small change in an actinide's spin doesn't show that the coupling matters little.", "A partly filled 5f shell has several states in r²SCAN, and a calculation can end in one that is up to 0.1 eV per atom above the lowest, with another gap and another ranking of the magnetic orders.", "The moments on uranium are the spins alone, without the orbital moment, which opposes the spin and is usually as large or larger. The real moments on uranium, and their order, may be quite different, or they may vanish.", "The fillings of the 5f orbitals in these states weren't compared, so some of the difference between them may not be a coupling of the spins.", "The ground state's band edges weren't searched for again with spin–orbit coupling, so its gap with that may be too wide. The ground state's two gaps alone don't show whether spin–orbit coupling has inverted the bands."], "caution": "Some of these results are doubtful; see the notes after them.", "structure": {"cell": {"a": 7.632, "b": 13.254, "c": 7.307, "beta": 110.32}, "sites": [["Li", "2a", 0, 0, 0], ["Li", "4g", 0, 0.3305, 0], ["U", "2d", 0, 0.5, 0.5], ["Sn", "4h", 0, 0.1667, 0.5], ["Te", "4i", 0.2623, 0, 0.7529], ["Te", "8j", 0.2456, 0.3392, 0.7568]], "relaxed_in": "r²SCAN+rVV10", "starting_structure": "a calculated one from the Alexandria database"}, "values": {"magnetic_order": "antiferromagnetic", "kind_of_order_is_decided_in_this_method": true, "net_moment_μB_per_formula_unit": 0.0, "site_moments_μB": {"U": [1.88, -1.88], "Te1": [0.08, -0.08], "Te2": [0.07, -0.07]}, "with_spin_orbit": {"sizes_of_spin_moments_μB": {"U": 1.66}}, "without_it_on_the_same_k_points": {"sizes_of_spin_moments_μB": {"U": 1.89}}, "list_of_orders": [{"order": "the ground state's order (spins opposed in all of the U–U pairs at 7.31 Å and 2/3 at 7.65 Å)", "energy_meV_per_magnetic_atom": -25}, {"order": "spins opposed in none of the U–U pairs at 7.31 Å and 2/3 at 7.65 Å", "energy_meV_per_magnetic_atom": -23}, {"order": "spins opposed in all of the U–U pairs at 7.31 Å and none at 7.65 Å", "energy_meV_per_magnetic_atom": -18.3}, {"order": "parallel spins", "energy_meV_per_magnetic_atom": 0}]}, "ground_state": {"method": "r²SCAN+rVV10", "program": "dft", "energy_above_hull_meV_per_atom": 45}, "notes_on_the_results": {"notes": ["By their coarse meshes of k-points, the list's energies can be several meV off.", "Spins are opposed in all of the U–U pairs at 7.31 Å and in 2/3 at 7.64 Å. The spins form alternating (1 1 −1) layers, 5.6 Å apart. With its spins parallel, the net moment is 1.06 μB per formula unit, which counts the spin outside the spheres too.", "This is the lowest state found from seven collinear starts. The list's distances and energies, per U, are from rougher runs with fewer k-points, on the structure relaxed from parallel spins. With the two compared states relaxed and with the full k-points, this state lies 26 meV per U below parallel spins. The list leaves out the state without moments, which lies at +772.", "In r²SCAN+rVV10, a gap as narrow as this crystal's is often half the real one, or less."]}}